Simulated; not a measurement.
{"title": "The residual resistivity of WC (WC type) with B on sites of C, 11.8 for each 100 of all its sites, which is 24% of its C sites", "composition, at.%": {"W": 50.0, "C": 38.2, "B": 11.8}, "the perfect crystal": "WC (WC type), P-6m2 (187)", "series": ["The residual resistivity of WC (WC type) with B on sites of C", "The residual resistivity of WC (WC type) with defects, about 12 for each 100 of all the crystal's sites", "The residual resistivity of carbides with B on sites of C, about 12 for each 100 of all the crystal's sites"], "method": "The Kubo–Greenwood formula, summed by our own script on the levels and velocities of plane-wave PAW DFT in VASP 6.6.1, in r²SCAN, PBEsol and LDA, all on structures that PBEsol relaxed at 520 eV on 2×2×2 k-points. Each method has one self-consistent run on each cell, on 8 other inequivalent k-points, at 400 eV, with a Gaussian smearing of 0.1 eV and the PBE PAW datasets B, C and W. The runs have no spin, and no moments were tried. A periodic cell conducts perfectly by itself, so each one's conductivity, as a mean over directions, was summed with an added scattering rate η of 0.1 to 0.5 eV (a Lorentzian's half width), and fitted to 1/(ρ + aη) + cη. The result is the cells' mean ρ, and the extrapolation is our own. The atoms are at rest, so it leaves out phonons, as well as grain boundaries, surfaces, spin–orbit coupling and localisation beyond the cell.", "structures found by": "Three supercells of different shapes each had 102 W and 102 C sites. In each, 24 random C atoms were replaced by B. Each cell was shaken and relaxed on the learned potential PET-MAD, and PBEsol then relaxed its atoms and its cell. The disorder is frozen in, and wasn't annealed. We didn't calculate whether the crystal would hold so much, or would hold it in this form, so a real film may instead have other defects, clusters or a second phase.", "our tests": "We compared about 680 of our results with about 3 defects for each 100 sites, in PBEsol, with the dilute limit by another method and program, which they needn't match exactly. In hosts with ample carriers, about 530 defects with no spin gave a median of 0.99 times that limit, with four fifths between 0.78 and 1.22 times, and all between 0.3 and 2.5. Another 70 weak scatterers, whose limit is under 5 µΩ·cm, gave 0.8 to 2.3 times, and 34 that were run with spin 0.2 to 1.9. In semimetals and other hosts with few carriers, 46 gave 0.1 to 3.3 times. That leaves out the cases that we call unresolved and ten whose guests lay in another place, and no larger amount was compared. The functionals share these errors, so their spread is no bound on them.", "lab check": "This method narrowly passed its lab check on crystals. r²SCAN (or PBEsol, for three with moments) was off by a factor of 1.32 on average, where our limit for passing is 1.35, against the measured residual resistivities of 21 crystals with 2 to 26% of vacancies or solutes. It gave 0.6 to 1.3 times the measured value, but 3.5 times for one nitride whose perfect crystal is unstable. It put in the right order all ten pairs that differ only in amount, and whose measured values differ by over 20%. None had interstitials or exchanged atoms, and none was of NiAl, TiN, Ru, Mo, Rh or Ir.", "doubts": ["Some of these results are doubtful; see the notes after them."], "results": {"r²SCAN": {"the residual resistivity, in µΩ·cm": 30.5, "the same from each cell alone, µΩ·cm": [30.2, 24.7, 36.5], "the same from η of 0.2 to 0.6 eV, µΩ·cm": 37.1, "the same for the perfect crystal, which should give zero, µΩ·cm": 1.4, "states at the Fermi level, per eV and atom": 0.27, "the perfect crystal's states there": 0.12}, "PBEsol": {"the residual resistivity, in µΩ·cm": 29.9, "the same from each cell alone, µΩ·cm": [30.9, 24.7, 34.1], "the same from η of 0.2 to 0.6 eV, µΩ·cm": 36.2, "the same for the perfect crystal, which should give zero, µΩ·cm": 1.1, "states at the Fermi level, per eV and atom": 0.29, "the perfect crystal's states there": 0.15}, "LDA": {"the residual resistivity, in µΩ·cm": 29.1, "the same from each cell alone, µΩ·cm": [31.8, 24.4, 31.1], "the same from η of 0.2 to 0.6 eV, µΩ·cm": 35.2, "the same for the perfect crystal, which should give zero, µΩ·cm": 0.9, "states at the Fermi level, per eV and atom": 0.29, "the perfect crystal's states there": 0.16}}, "the methods' range, as % of their mean": 5, "the resistivity over the number of defects for each 100 of all the sites, µΩ·cm": {"r²SCAN": 2.6, "PBEsol": 2.5, "LDA": 2.5}, "each element's rough share of the states at the Fermi level within the atoms' spheres, in r²SCAN, %": {"W": 81, "C": 11, "B": 8}, "the relaxed cells, in PBEsol": {"density, g/cm³": 15.5, "the perfect crystal's density, g/cm³": 15.8, "swelling over the perfect crystal with as many sites, % by volume (unsure by 0.5 points or more)": 2.0, "the largest principal strain of any cell against the perfect crystal, at equal volumes, % (unsure by up to 2 points)": 0.4, "rms move of the atoms from their sites, Å": 0.02, "shortest and typical distance from an atom of the first element to the nearest of the second, Å": {"B–B": [2.8, 2.87], "B–C": [2.83, 2.86], "B–W": [2.19, 2.21], "C–C": [2.82, 2.85], "C–W": [2.17, 2.19], "W–W": [2.8, 2.84]}}, "the first cell": {"vectors, Å": [[8.738, 0.002, -8.571], [5.828, 10.087, 5.715], [7.28, -7.562, 8.572]], "atoms, Å": [["B", 2.93, 1.67, 1.44], ["B", 8.73, -3.35, 7.14], ["B", 7.29, -0.83, 4.28], ["B", 18.94, -0.86, 4.29], ["B", 17.48, 1.69, 1.42], ["B", 7.29, 4.2, 1.44], ["B", 14.56, -3.36, 4.27], ["B", 13.11, -0.85, -1.43], ["B", 13.1, -0.86, 4.28], ["B", 11.64, 1.7, 1.43], ["B", 11.65, 1.69, 10.0], ["B", 10.19, 4.21, -4.29], ["B", 10.2, 4.19, 1.43], ["B", 16.03, -0.81, 7.17], ["B", 8.74, 6.71, 1.43], ["B", 8.74, 6.73, 4.29], ["B", 14.57, 1.67, 4.3], ["B", 14.57, 1.68, 7.13], ["B", 14.56, 1.7, 10.0], ["B", 13.1, 4.21, 1.42], ["B", 11.66, 6.74, 4.31], ["B", 5.82, -3.36, 1.42], ["B", 4.36, -0.83, 1.44], ["B", 10.2, -5.88, 4.28], ["C", 16.02, -5.88, 1.42], ["C", 14.55, -3.36, -1.43], ["C", 4.37, -0.83, 4.3], ["C", 10.19, -5.87, 7.14], ["C", 11.65, 1.69, -4.29], ["C", 8.74, -3.37, 4.29], ["C", 17.47, -3.37, 1.42], ["C", 7.28, -0.83, 1.44], ["C", 7.27, -0.84, 7.14], ["C", 13.11, -5.88, 4.28], ["C", 5.82, 1.67, -1.44], ["C", 5.83, 1.68, 1.42], ["C", 5.82, 1.68, 4.3], ["C", 14.57, 1.68, -1.44], ["C", 4.39, 4.19, 1.42], ["C", 4.36, 4.21, 4.3], ["C", 11.64, -3.36, 1.41], ["C", 11.66, -3.36, 4.27], ["C", 11.63, -3.36, 7.15], ["C", 10.19, -0.84, -1.44], ["C", 10.2, -0.85, 1.42], ["C", 10.19, -0.84, 4.28], ["C", 10.19, -0.85, 7.14], ["C", 10.19, -0.83, 10.0], ["C", 8.73, 1.68, -4.28], ["C", 8.74, 1.66, -1.44], ["C", 8.74, 1.68, 1.42], ["C", 8.73, 1.67, 4.31], ["C", 8.73, 1.68, 7.15], ["C", 7.28, 4.19, -1.43], ["C", 7.27, 4.2, 4.3], ["C", 7.29, 4.21, 7.14], ["C", 13.09, -0.85, 10.01], ["C", 5.82, 6.73, 4.32], ["C", 14.57, 6.73, -1.42], ["C", 14.56, -3.37, 1.43], ["C", 13.1, -0.83, 1.41], ["C", 13.1, -0.84, 7.13], ["C", 11.65, 1.67, -1.43], ["C", 11.64, 1.68, 4.29], ["C", 11.64, 1.69, 7.15], ["C", 20.39, 1.68, 4.3], ["C", 10.2, 4.19, -1.44], ["C", 10.19, 4.2, 4.31], ["C", 10.19, 4.21, 7.15], ["C", 10.19, 4.2, 10.01], ["C", 8.74, 6.73, 7.16], ["C", 11.64, -3.37, -4.27], ["C", 7.27, 9.24, 4.3], ["C", 1.46, -0.83, 1.44], ["C", 16.03, -0.83, 1.41], ["C", 16.01, -0.84, 4.28], ["C", 14.56, 1.7, 1.43], ["C", 13.12, 4.2, -1.43], ["C", 13.11, 4.21, 4.29], ["C", 13.1, 4.22, 7.14], ["C", 13.11, 4.21, 10.01], ["C", 7.27, -5.87, 7.16], ["C", 11.66, 6.74, -1.44], ["C", 11.67, 6.72, 1.43], ["C", 5.83, -3.37, 4.28], ["C", 10.21, 9.26, 1.43], ["C", 4.38, -0.84, -1.42], ["C", 17.48, 1.69, 4.28], ["C", 17.5, 1.7, 7.14], ["C", 16.02, 4.22, 1.43], ["C", 16.03, 4.22, 4.29], ["C", 16.03, 4.22, 7.14], ["C", 14.58, 6.72, 1.43], ["C", 8.74, -3.35, -1.43], ["C", 8.74, -3.35, 1.42], ["C", 13.12, 9.26, -1.42], ["C", 7.29, -0.83, -4.29], ["C", 7.29, -0.84, -1.44], ["C", 18.93, 4.22, 4.3], ["C", 13.11, -5.88, 1.41], ["C", 11.65, -3.36, -1.43], ["C", 10.18, -0.85, -4.28], ["W", 8.74, 0.01, -8.56], ["W", 5.82, -5.04, 5.72], ["W", 4.36, -2.52, 2.9], ["W", 2.93, -0.01, -2.83], ["W", 2.89, -0.01, -0.01], ["W", 2.9, -0.01, 2.89], ["W", 8.73, -5.03, 2.85], ["W", 8.73, -5.05, 5.71], ["W", 8.73, -5.04, 8.57], ["W", 7.32, -2.49, 0.0], ["W", 7.29, -2.52, 2.86], ["W", 7.26, -2.52, 5.72], ["W", 13.12, -7.55, 2.86], ["W", 5.83, 0.0, -2.87], ["W", 5.84, 0.0, -0.02], ["W", 5.82, 0.01, 2.86], ["W", 5.82, 0.01, 5.72], ["W", 4.38, 2.52, -0.01], ["W", 4.39, 2.53, 2.87], ["W", 2.93, 5.02, 2.83], ["W", 11.65, -5.03, -0.01], ["W", 11.67, -5.03, 2.84], ["W", 11.66, -5.03, 5.71], ["W", 10.2, -2.52, -2.85], ["W", 10.2, -2.52, -0.01], ["W", 10.19, -2.53, 2.85], ["W", 10.2, -2.52, 5.69], ["W", 10.2, -2.52, 8.58], ["W", 8.74, 0.0, -5.71], ["W", 8.74, -0.01, -2.86], ["W", 8.74, 0.0, -0.01], ["W", 8.76, 0.0, 2.84], ["W", 8.75, 0.0, 5.72], ["W", 8.75, -0.02, 8.55], ["W", 7.29, 2.5, -2.86], ["W", 7.28, 2.5, -0.01], ["W", 7.28, 2.5, 2.87], ["W", 7.28, 2.52, 5.72], ["W", 13.1, -2.52, 8.56], ["W", 5.82, 5.05, 2.88], ["W", 5.83, 5.04, 5.72], ["W", 14.56, -5.04, 0.0], ["W", 14.57, -5.06, 2.84], ["W", 13.11, -2.53, -2.86], ["W", 13.1, -2.54, 0.0], ["W", 13.09, -2.53, 2.82], ["W", 13.1, -2.54, 5.73], ["W", 11.64, 0.01, -2.87], ["W", 11.64, -0.01, -0.01], ["W", 11.64, -0.01, 2.85], ["W", 11.64, 0.02, 5.72], ["W", 11.64, -0.01, 8.56], ["W", 11.65, 0.01, 11.44], ["W", 10.18, 2.52, -5.71], ["W", 10.19, 2.5, -2.86], ["W", 10.18, 2.51, -0.03], ["W", 10.17, 2.51, 2.89], ["W", 10.18, 2.52, 5.72], ["W", 10.18, 2.54, 8.55], ["W", 16.02, -2.52, 5.71], ["W", 8.73, 5.02, -0.03], ["W", 8.74, 5.03, 2.91], ["W", 8.74, 5.03, 5.75], ["W", 8.74, 5.05, 8.59], ["W", 7.24, 7.57, 2.89], ["W", 7.27, 7.58, 5.75], ["W", 16.0, -2.51, 0.0], ["W", 16.02, -2.5, 2.82], ["W", 14.58, 0.02, 0.0], ["W", 14.57, 0.0, 2.82], ["W", 14.56, -0.03, 5.7], ["W", 14.51, -0.02, 8.59], ["W", 13.1, 2.52, -2.86], ["W", 13.12, 2.52, -0.03], ["W", 13.11, 2.52, 2.87], ["W", 13.07, 2.53, 5.72], ["W", 13.09, 2.55, 8.56], ["W", 13.11, 2.55, 11.47], ["W", 11.67, 5.03, -2.84], ["W", 11.65, 5.07, -0.03], ["W", 11.65, 5.06, 2.88], ["W", 11.64, 5.01, 5.73], ["W", 11.65, 5.04, 8.6], ["W", 10.24, 7.59, 0.0], ["W", 10.22, 7.59, 2.84], ["W", 10.17, 7.58, 5.73], ["W", 17.47, 0.0, 2.85], ["W", 17.48, 0.03, 5.71], ["W", 16.0, 2.54, -0.01], ["W", 16.02, 2.55, 2.85], ["W", 16.06, 2.55, 5.71], ["W", 16.06, 2.53, 8.55], ["W", 14.58, 5.06, -0.01], ["W", 14.58, 5.06, 2.87], ["W", 14.56, 5.05, 5.71], ["W", 13.12, 7.58, -2.83], ["W", 13.12, 7.57, 0.0], ["W", 13.13, 7.57, 2.84], ["W", 18.93, 2.54, 2.89], ["W", 18.95, 2.53, 5.72], ["W", 17.48, 5.05, 2.86], ["W", 16.02, 7.57, 0.01]]}, "notes_on_the_results": {"doubts": ["In r²SCAN, PBEsol and LDA a higher range of η moves the value by over 20%."]}, "run_times": ["relaxations with the learned potential PET-MAD, and not DFT, 4 runs (204 atoms): 20 to 26 s each on 4 vCPUs (Intel Xeon).", "PBEsol relaxation, in VASP, 4 runs (204 atoms): 679 to 1,445 s each on 32 vCPUs (AMD EPYC).", "r²SCAN single point with optical matrix elements, in VASP, 6 runs (204 atoms): 946 to 1,936 s each on 32 vCPUs (AMD EPYC).", "PBEsol single point with optical matrix elements, in VASP, 6 runs (204 atoms): 882 to 1,440 s each on 32 vCPUs (AMD EPYC, Intel Xeon).", "LDA single point with optical matrix elements, in VASP, 6 runs (204 atoms): 912 to 1,201 s each on 32 vCPUs (AMD EPYC, Intel Xeon)."]}